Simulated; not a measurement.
{"formula": "BaPa4O10", "space_group": "I4/mmm", "property": "plasma frequency and Fermi velocity", "method": {"name": "r²SCAN", "program": "The DFT code and BoltzTraP2 26.3.1", "known_error": "In our tests on 28 metals, its plasma frequencies missed the measured ones by 13% in the median and were mostly too high, most of all in the magnets Fe and FeSn, at 1.7 and 2.6 times the measured."}, "notes": ["BoltzTraP2 interpolated the bands from 245 irreducible k-points. The sums over the Fermi surface are at 300 K, without spin–orbit coupling. The plasma frequency is Drude's, unscreened. All electrons are taken to have one mean free path λ, which isn't calculated. Correlations that make electrons heavier are left out.", "In reality an actinide's 5f bands are much changed by spin–orbit coupling and by correlation, which are left out, so these figures are only a rough guide wherever those bands reach the Fermi level.", "These are the figures of the magnetic order that is given, and can change much with that order.", "The remaining notes are on the crystal's structure and ground state.", "Few compounds of Pa have been made, so a missing competing phase is likelier than usual.", "A partly filled 5f shell has several states in r²SCAN, and a calculation can end in one that is up to 0.1 eV per atom above the lowest, with another gap and another ranking of the magnetic orders.", "r²SCAN can give a metal moments that are too large, or that the real one lacks, and can choose the wrong order."], "caution": "The crystal's structure or ground state is in some doubt; see the notes after the results.", "values": {"plasma_frequency_eV": 1.19, "rms_fermi_velocity_1e5_m_per_s": 1.63, "resistivity_times_mean_free_path_1e-16_ohm_m2": 60.0, "lowest_plasma_frequency_eV": 0.34, "highest_plasma_frequency_eV": 1.44, "resistivity_times_mean_free_path_along_best_axis_1e-16_ohm_m2": 41.4, "resistivity_times_mean_free_path_along_worst_axis_1e-16_ohm_m2": 609, "spin_polarisation_of_current_percent": 57}, "structure": {"cell": {"a": 3.85, "c": 28.711}, "sites": [["Ba", "2a", 0, 0, 0], ["Pa", "4e", 0, 0, 0.2016], ["Pa", "4e", 0, 0, 0.3969], ["O", "4d", 0, 0.5, 0.25], ["O", "8g", 0, 0.5, 0.0654], ["O", "8g", 0, 0.5, 0.1566]], "relaxed_in": "r²SCAN", "starting_structure": "a calculated one from the Alexandria database"}, "ground_state": {"method": "r²SCAN", "program": "dft", "energy_above_hull_meV_per_atom": 12, "magnetic_order": "ferromagnetic", "kind_of_order_is_decided_in_this_method": false}, "notes_on_the_results": {"notes": ["The plasma frequency is 1.44 eV in the ab plane and 0.34 along c, with a root mean square of 1.19.", "The resistivity times λ is 41.4 × 10⁻¹⁶ Ω m² in the ab plane and 609 along c, with a harmonic mean of 60.0.", "The mean plasma frequency is 1.06 eV for the majority spin and 0.55 eV for the minority spin, which add in squares. In these sums the two spins have 0.25 and 0.04 states per eV and atom, with root-mean-square velocities of 1.57 and 1.93 × 10⁵ m/s. With one relaxation time, the current's spin polarisation is 57%, in favour of the majority spin.", "The remaining notes are on the crystal's structure and ground state.", "The ground state's moments on protactinium are the spins alone, without the orbital moments that spin–orbit coupling brings. The real moments on protactinium, and their order, may be quite different, or they may vanish.", "The magnetic order is undecided, since the lowest states are too close to rank with confidence.", "The ground state's Fermi level lies about 0.5 eV above a gap of about 2.3 eV, with 2 electrons between them for every 15 atoms. r²SCAN puts the filled 5f levels of protactinium too high and the empty ones too low, which can close a gap, and then makes its magnetic order unreliable. Such salts are usually insulators, so the real crystal may well have a gap.", "Spin–orbit coupling takes the ground state's density of states at the Fermi level from 0.30 to 0.53 per eV per atom. So large a change may come from a sharp peak, and is then unreliable.", "Spin–orbit coupling takes the ground state's largest spin moment from 0.52 to 0.35 μB."]}, "run_times": {"this_property": ["r²SCAN single point with band energies, 5 runs (15 atoms, 400 k-points, spin-polarised): from 24 s (bands at 45 k-points) to 89 s (bands at 320 k-points) on 16 vCPUs (Intel Xeon), summing to 4.4 min.", "BoltzTraP2, band interpolation and Boltzmann transport, 3 runs (15 atoms, 14 bands): from 5 s (45 irreducible k-points) to 5 s (245 irreducible k-points) on 4 vCPUs (Intel Xeon), summing to 15 s.", "Together these used 72 vCPU-minutes."]}}